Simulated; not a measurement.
{"fragment": "Al(C2H5)Cl2", "formula": "AlC2H5Cl2", "face": "NiAl(110)", "about": "Part of a network of reactions for the thermal atomic layer deposition of NiAl on itself. The slab was cut from the crystal at rev-vdW-DF2's lattice (a = 2.881 Å), and is 6.2 Å thick, with its lowest 50% of atoms held and Al and Ni outermost. In rev-vdW-DF2 it had the lowest surface energy of 8 endings of 5 low-index faces that aren't polar, each in its smallest cell, at chemical potentials midway between those of the film's equilibria with its two neighbouring solids. In rev-vdW-DF2's tests of this slab with Cl, CO and an adatom, a finer k-mesh than the energies' moved an energy of adsorption by up to 0.02 eV (1.2%), a wider cell (where the site was the same) by 0.01 eV (1.1%), and more held layers by 0.04 eV (2.9%), where the percentages are of those energies' mean size.", "method": "Plane-wave PAW DFT. rev-vdW-DF2 made the structures and vibrations, from starts that learned potentials proposed, and r²SCAN+rVV10, optB88-vdW and RPBE are single points on those structures. optB88-vdW is close kin to rev-vdW-DF2, so their agreement shows little, and RPBE has no dispersion, so it binds large fragments too weakly. A star marks what is adsorbed. Each fragment is alone in its cell on a clean face, where a film that grows is crowded and rough. Energies are electronic, with no zero-point energy unless they say so. The slab is Al32Ni32, with its lowest 32 atoms held, in a cell of 0.94 nm² by 25 Å, with a dipole correction. Its k-mesh is 2×2 shifted for structures and 3×3 for energies, which are extrapolated from a Gaussian smearing of 0.2 eV. Each energy had a search for lower electronic states. rev-vdW-DF2's also tested for a magnet, and the other methods have spin only where it found one. Free molecules and solids were relaxed in rev-vdW-DF2 too, in cells and meshes of their own, and each method has one cutoff for them and the slab. Atoms count as bonded within 1.22 times the sum of their covalent radii plus 0.1 Å, and hollows of different stacking aren't told apart. Wavenumbers are with the slab held still, so by the reduced mass the stretch of a bond to one of its atoms is too low, by up to about half where that atom is much the lighter.", "search": "The learned potential PET-MAD relaxed 112 starts, which were made by docking it at random sites. It then tried 96 changes to the lowest. Another learned potential relaxed 144 more starts. DFT relaxed 5 of the proposed structures.", "known_errors": ["Against 9 binding energies of H, O and small molecules on Ru, Rh and Ir, derived from measurements, the mean absolute error was 0.33 eV (29% of the mean size) in rev-vdW-DF2, 0.49 (43%) in r²SCAN+rVV10, 0.33 (29%) in optB88-vdW and 0.29 (25%) in RPBE. In rev-vdW-DF2, all of them were too strong. RPBE's error is mostly that of NH₃ and two alkanes, which it binds too weakly or not at all. In rev-vdW-DF2, 7 differences between them of over 0.2 eV (0.61 on average) were 25% off, and 100% had the right sign. So rev-vdW-DF2 missed our pass mark (0.2 eV and 25%, with differences under 50% off and 85% right in sign). Trends between faces are barely tested. No measured case had a halogen, a precursor or a large ligand, or was on Mo or a compound.", "In all 26 whole reactions that were checked against tabulated enthalpies (of metal halides, carbonyls and RuO₄), all four methods put the way from the gaseous precursor to the film too far uphill, by a mean 1.6 to 1.9 eV a molecule (47% to 57% of the mean size). Their spread doesn't show this error, and how it's shared among the steps is unknown.", "A random 75 early fragments were searched again, about three times as hard and from another seed. In rev-vdW-DF2 that found a state over 0.1 eV lower (3% of a mean formation energy) in 6 of them, by at most 0.8 eV. The larger ones among them had had about 50 to 65 starts on PET-MAD, where later ones have 112."], "first_starts_that_became_something_else_on_PET-MAD": {"Al(C2H5)Cl* + Cl*": 2}, "adsorption_energy_eV": {"reaction": "Al(C2H5)Cl2(g) → Al(C2H5)Cl2*", "rev-vdW-DF2": -1.64, "r²SCAN+rVV10": -1.78, "optB88-vdW": -1.7, "RPBE": -0.59, "range": "1.19 eV, 83% of their mean size (0.14 eV without RPBE)", "signs": "agree"}, "formation_energy_eV": {"reaction": "Al(solid) + 2 CH4(g) + 2 HCl(g) → Al(C2H5)Cl2* + 2.5 H2(g)", "rev-vdW-DF2": -2.39, "r²SCAN+rVV10": -2.45, "optB88-vdW": -2.7, "RPBE": -1.09, "range": "1.61 eV, 75% of their mean size (0.31 eV without RPBE)", "signs": "agree"}, "desorption": {"about": "Whole, by detailed balance with an ideal gas, assuming that every collision sticks with no barrier, on 15 sites a nm². It may react sooner. The adsorbate's atoms vibrate harmonically on a rigid slab, with imaginary modes and those under 50 cm⁻¹ raised to that, which understates the entropy of what is loosely bound.", "°C": [200, 300, 400], "rev-vdW-DF2_zero_point_change_on_adsorbing_eV": 0.0, "free_energy_of_adsorption_at_10_Pa_eV": {"rev-vdW-DF2": [-0.31, -0.04, 0.23], "r²SCAN+rVV10": [-0.45, -0.18, 0.08], "optB88-vdW": [-0.36, -0.1, 0.17], "RPBE": [0.74, 1.01, 1.27]}, "log10_rate_constant_per_s": {"rev-vdW-DF2": [0.6, 3.5, 5.5], "r²SCAN+rVV10": [-0.9, 2.2, 4.4], "optB88-vdW": [0.0, 3.0, 5.0], "RPBE": [11.7, 12.7, 13.3], "range": [12.6, 10.5, 8.9], "range_without_RPBE": [1.5, 1.3, 1.1]}}, "in_rev-vdW-DF2": {"bonded": "Al to 2 Al and 1 Ni; Cl to 1 Al (×2)", "bonds_to_the_slab_Å": {"Al1–Ni(s)": [2.37], "Al1–Al(s)": [3.1, 3.13], "Cl9–Al(s)": [2.45], "Cl10–Al(s)": [2.45]}, "own_bonds_Å": {"Al1–C2": 1.97, "C2–C5": 1.53, "Al1–Cl9": 2.31, "Al1–Cl10": 2.31}, "bader_charge_e": -0.27, "bader_charges_e": {"Al1": 2.12, "C2": -0.65, "C5": 0.02, "Cl9": -0.85, "Cl10": -0.85}, "work_function_eV": {"clean": 4.89, "with_it": 4.97}, "d_band_centre_of_the_bonded_atoms_when_clean_eV": -1.53, "largest_move_of_a_slab_atom_Å": 0.17, "wavenumbers_cm-1": "34 50 55 59 90 105 116 145 157 205 231 260 313 346 589 605 896 929 993 1158 1209 1356 1386 1434 1448 2895 2909 2943 2958 2975", "poses_and_their_eV_above_it_on_the_structures_mesh": [["Al to 2 Al and 1 Ni; Cl to 1 Al (×2)", 0.0], ["Al to 2 Al and 1 Ni; Cl to 1 Al (×2)", 0.03]], "structure_Å": "Al1 0.00 0.00 2.17; C2 -0.84 -1.09 3.58; H3 -1.93 -0.94 3.52; H4 -0.52 -0.64 4.54; C5 -0.50 -2.59 3.55; H6 -0.88 -3.06 2.63; H7 -0.96 -3.13 4.40; H8 0.58 -2.77 3.59; Cl9 2.27 0.00 2.61; Cl10 -0.68 2.16 2.60; Al(s) -0.93 2.17 0.16; Al(s) 2.41 -0.19 0.17; Ni(s) -0.10 -0.20 -0.19"}, "run_times": ["a search for a fragment's poses with the learned potential PET-MAD (74 atoms): 479 s on 16 vCPUs (Intel Xeon).", "relaxations with a learned potential, and not DFT (74 atoms): 21 s on one shared H100.", "rev-vdW-DF2 relaxation of a slab, 6 runs (64 to 74 atoms): 23 to 239 s each on 16 vCPUs (AMD EPYC, Intel Xeon).", "rev-vdW-DF2 single point on a slab, with a search for lower electronic states, 3 runs (64 to 74 atoms): 12 to 284 s each on 16 vCPUs (AMD EPYC, Intel Xeon).", "r²SCAN+rVV10 single point on a slab, with a search for lower electronic states, 2 runs (64 to 74 atoms): 68 to 158 s each on 16 vCPUs (AMD EPYC, Intel Xeon).", "optB88-vdW single point on a slab, with a search for lower electronic states, 2 runs (64 to 74 atoms): 25 to 35 s each on 16 vCPUs (AMD EPYC).", "RPBE single point on a slab, with a search for lower electronic states, 2 runs (64 to 74 atoms): 17 to 26 s each on 16 vCPUs (AMD EPYC).", "rev-vdW-DF2 force constants of an adsorbate by finite differences in the DFT code, 2 runs (74 atoms): 277 to 429 s each on 16 vCPUs (AMD EPYC, Intel Xeon)."]}